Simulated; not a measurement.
{"formula": "Zr2Ni2Rh4B", "space_group": "I4/mmm", "property": "orbital make-up of the electronic states", "method": {"name": "r²SCAN, with Löwdin's projections of the states", "program": "our DFT code", "known_error": "In our tests on 61 crystals, our DFT code and VASP agreed within 0.05 eV on a centre and 1 point on a share nine times in ten, but another choice of orbitals often changes a share by 10 to 60% of itself, and typically moves a centre by 0.1 eV, or by 0.3 for an early metal's d and 0.7 for a metal's p."}, "notes": ["Our DFT code projects the states on free atoms' orbitals, made orthogonal by Löwdin's method, and our own script averages over energy, so counts and shares are approximate.", "A shell's centre is the mean energy of the middle 80% of its filled states, over all its element's atoms, and its marks are the means around their 10% and 90% points. Its count includes its share of the bonds, so a formally empty shell has one too.", "Energies are from the Fermi level, and states are counted down to −12 eV, or −17 for Zr 4d and B 2p. A shell may have gaps between its marks, so its centre is a mean and needn't be a level. Weight in a distant band can pull a mark far out, and the centre too.", "Densities of states are of both spins, and are converged to about 5%, except beside narrow peaks and in dips. Those at the Fermi level are averaged over about 0.1 eV, so beside a steep edge they take in its tail.", "The rest of the states lies in shells that aren't named, such as most elements' outer s, or in no orbital, as between the atoms. Most metals' empty p shells aren't projected on, so their neighbours' counts and shares take in part of that weight."], "caution": "The crystal's structure or ground state is in some doubt; see the notes after the results.", "values": {"filled_shells": {"Zr 4d": {"electrons_per_atom": 2.9, "centre_eV": -3.04, "lower_mark_eV": -5.1, "upper_mark_eV": -1.0}, "Ni 3d": {"electrons_per_atom": 8.8, "centre_eV": -1.81, "lower_mark_eV": -3.6, "upper_mark_eV": -0.6}, "Rh 4d": {"electrons_per_atom": 8.3, "centre_eV": -2.95, "lower_mark_eV": -5.0, "upper_mark_eV": -0.9}, "B 2p": {"electrons_per_atom": 2.5, "centre_eV": -4.84, "lower_mark_eV": -6.3, "upper_mark_eV": -1.7}}, "states_at_the_fermi_level_per_eV_per_atom": 0.55, "mean_states_per_eV_per_atom_in_ranges_from_the_fermi_level": {"−1.5 to 0 eV": 1.18, "−0.3 to 0 eV": 0.81, "0 to 0.3 eV": 0.27, "0 to 1.5 eV": 0.37}, "shares_at_the_fermi_level_percent": {"Rh 4d": 50, "Ni 3d": 39, "Zr 4d": 4, "B 2p": 2, "the rest": 6}, "states_at_the_fermi_level_per_eV_per_atom_of_its_element": {"Zr 4d": 0.1, "Ni 3d": 0.97, "Rh 4d": 0.61, "B 2p": 0.083}}, "structure": {"cell": {"a": 5.66, "c": 7.646}, "sites": [["Zr", "4d", 0, 0.5, 0.25], ["Ni", "4e", 0, 0, 0.2578], ["Rh", "8h", 0.257, 0.257, 0], ["B", "2a", 0, 0, 0]], "relaxed_in": "r²SCAN", "starting_structure": "a calculated one from the Alexandria database"}, "ground_state": {"method": "r²SCAN", "program": "our DFT code", "energy_above_hull_meV_per_atom": 0, "magnetic_order": "ferromagnetic", "kind_of_order_is_decided_in_this_method": false}, "notes_on_the_results": {"notes": ["Within 1.5 eV of the Fermi level the density of states, per eV and atom and averaged over about 0.1 eV, is highest (2.25) at −1.35 eV. Within 1.5 eV of the Fermi level it is lowest (0.035) at +0.75 eV.", "The remaining notes are on the crystal's structure and ground state.", "The magnetic order is undecided, since the lowest states are too close to rank with confidence. DFT often gives a metal weak moments that the real one lacks, so this one's may not be real."]}, "run_times": {"this_property": ["Our DFT code, r²SCAN single point with density of states (9 atoms, 9×9×9 k-mesh, 16×16×16 k-mesh for the density of states, spin-polarised): 49 s on 16 vCPUs (AMD EPYC)."]}}